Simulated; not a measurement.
{"formula": "Ti6NbRh5", "space_group": "Immm", "property": "plasma frequency and Fermi velocity", "method": {"name": "r²SCAN", "program": "The DFT code and BoltzTraP2 26.3.1", "known_error": "In our tests on 28 metals, its plasma frequencies missed the measured ones by 13% in the median and were mostly too high, most of all in the magnets Fe and FeSn, at 1.7 and 2.6 times the measured."}, "notes": ["BoltzTraP2 interpolated the bands from 3775 irreducible k-points. The sums over the Fermi surface are at 300 K, without spin–orbit coupling. The plasma frequency is Drude's, unscreened. All electrons are taken to have one mean free path λ, which isn't calculated. Correlations that make electrons heavier are left out."], "values": {"plasma_frequency_eV": 3.67, "rms_fermi_velocity_1e5_m_per_s": 3.61, "resistivity_times_mean_free_path_1e-16_ohm_m2": 14.0, "lowest_plasma_frequency_eV": 2.92, "highest_plasma_frequency_eV": 4.61, "resistivity_times_mean_free_path_along_best_axis_1e-16_ohm_m2": 8.84, "resistivity_times_mean_free_path_along_worst_axis_1e-16_ohm_m2": 22.4}, "structure": {"cell": {"a": 4.338, "b": 6.365, "c": 13.016}, "sites": [["Ti", "4g", 0, 0.249, 0], ["Ti", "8l", 0, 0.2513, 0.3333], ["Nb", "2b", 0, 0.5, 0.5], ["Rh", "2c", 0.5, 0.5, 0], ["Rh", "4i", 0, 0, 0.172], ["Rh", "4j", 0.5, 0, 0.3346]], "relaxed_in": "r²SCAN", "starting_structure": "a calculated one from the Alexandria database"}, "ground_state": {"method": "r²SCAN", "program": "dft", "energy_above_hull_meV_per_atom": 0, "magnetic_order": "none"}, "notes_on_the_results": {"notes": ["The plasma frequency is 4.61 eV along b, 3.27 along a and 2.92 along c, with a root mean square of 3.67. On their own k-mesh, these sums have 0.59 states per eV and atom at the Fermi level.", "The resistivity times λ is 8.84 × 10⁻¹⁶ Ω m² along b, 17.6 along a and 22.4 along c, with a harmonic mean of 14.0."]}, "run_times": {"this_property": ["r²SCAN single point with band energies, 13 runs (12 atoms, 243 k-points): from 10 s (bands at 77 k-points) to 30 s (bands at 943 k-points) on 16 vCPUs (AMD EPYC), summing to 4.5 min.", "BoltzTraP2, band interpolation and Boltzmann transport, 4 runs (12 atoms, 8 bands): from 3 s (77 irreducible k-points) to 10 s (1,331 irreducible k-points) on 4 vCPUs (Intel Xeon), summing to 20 s.", "BoltzTraP2, band interpolation and Boltzmann transport (12 atoms, 8 bands, 3,775 irreducible k-points): 56 s on 32 vCPUs (AMD EPYC).", "Together these used 1.7 vCPU-hours."]}}